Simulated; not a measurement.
{"formula": "CsNa(BF4)2", "space_group": "R-3", "property": "Bader charges", "method": {"name": "r²SCAN, with Bader's analysis of the density", "program": "our DFT code", "known_error": "In our tests on over 100 crystals, our DFT code's and VASP's mean charges of an element differed by 0.01 e in the median, and by about 0.3 e at most, in perchlorates, where our DFT code's match a calculation with all the electrons."}, "notes": ["A Bader charge is not an oxidation state: in a salt it's usually smaller, and in an alloy it also counts how the atoms share the space.", "Our own script averages the atoms' charges, and gives any maximum of the density on a bond between two like atoms of a non-metal or metalloid to those atoms.", "The remaining notes are on the crystal's structure and ground state.", "The gap of a halide in r²SCAN is typically 25 to 35% too narrow, by our tests."], "values": {"mean_charges_e": {"Cs": 0.96, "Na": 0.92, "B": 2.52, "F": -0.86}, "mean_basin_volumes_Å3": {"Cs": 35.4, "Na": 8.3, "B": 1.0, "F": 16.6}}, "structure": {"cell": {"a": 5.218, "c": 23.284}, "sites": [["Cs", "3a", 0, 0, 0], ["Na", "3b", 0, 0, 0.5], ["B", "6c", 0, 0, 0.2425], ["F", "6c", 0, 0, 0.3031], ["F", "18f", 0.0317, 0.2686, 0.2234]], "relaxed_in": "r²SCAN", "starting_structure": "a calculated one, made by putting other elements into a structure from the Materials Project or the Crystallography Open Database and relaxing it with the learned potential PET-OMat"}, "ground_state": {"method": "r²SCAN", "program": "our DFT code", "energy_above_hull_meV_per_atom": 5, "magnetic_order": "none"}, "notes_on_the_results": {"notes": ["The basins leave out 2% of the cell, where the density is under 0.001 electrons per bohr³."]}, "run_times": {"this_property": ["Our DFT code, r²SCAN single point with Bader charges (12 atoms, 196 k-points): 15 s on 4 vCPUs (Intel Xeon)."]}}